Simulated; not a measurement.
{"formula": "SrMnB2O5", "space_group": "Pbca", "property": "band gap", "method": {"name": "HSE06, without phonons or spin–orbit coupling", "program": "dft"}, "notes": ["Excitations within a partly filled d shell can absorb light far below this gap.", "Coordinates of k are in the reciprocal axes of the conventional cell.", "The remaining notes are on the crystal's structure and ground state.", "r²SCAN+U can choose the wrong magnetic order, or give one to a crystal that really has none."], "values": {"band_gap_eV": 5.19, "gap_type": "direct", "valence_top_at": "Γ", "conduction_bottom_at": "Γ", "least_direct_gap_eV": 5.19, "sizes_of_the_largest_moments_within_atomic_spheres_μB": {"Mn": 4.27}}, "structure": {"cell": {"a": 5.62, "b": 12.585, "c": 11.649}, "sites": [["Sr", "8c", 0.1044, 0.0921, 0.1179], ["Mn", "8c", 0.1305, 0.2355, 0.8674], ["B", "8c", 0.1243, 0.5109, 0.8775], ["B", "8c", 0.1299, 0.1716, 0.6143], ["O", "8c", 0.0045, 0.726, 0.8072], ["O", "8c", 0.0995, 0.0615, 0.6052], ["O", "8c", 0.1177, 0.0902, 0.3366], ["O", "8c", 0.1733, 0.0647, 0.9035], ["O", "8c", 0.2093, 0.7226, 0.5456]], "relaxed_in": "r²SCAN+U (U = 1.7 eV on Mn)", "starting_structure": "a guess, made by putting other elements into another crystal's structure, and relaxing or resizing it with learned potentials"}, "ground_state": {"method": "r²SCAN+U", "program": "dft", "energy_above_hull_meV_per_atom": 0, "band_gap_eV": 4.21, "magnetic_order": "antiferromagnetic"}, "notes_on_the_results": {"notes": ["The valence bands are as high at a point near k = (0, 0.39, 0), to within 0.01 eV."], "on_the_method": {"known_error": "We have no test on such salts of divalent manganese, and in our tests on ten ionic halides without moments, to which it gave 4 to 6 eV, HSE06 was 1.1 to 2.6 eV narrower than the measured band gap."}}, "run_times": {"this_property": ["HSE06 single point with band energies (72 atoms, 8 k-points, bands at 5 k-points, spin-polarised): 3.0 min on 32 vCPUs (Intel Xeon)."]}}